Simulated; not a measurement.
{"formula": "MgHgSe2", "space_group": "P3m1", "property": "surface energy and band edges", "of": {"face": "(1 0 -1 1)", "terminations": ["half a plane of Mg, with Se at 1.44 Å beneath it as cut", "half a plane of Mg, with Hg at 0.58 Å beneath it as cut"]}, "method": {"name": "r²SCAN+rVV10 on a slab", "program": "dft"}, "notes": ["The cut leaves half of one plane on each side, and a face that ends in a whole plane can have very different values.", "The cut breaks 5.9 Mg–Se (2.58 Å) and 3.0 Hg–Se (2.65 Å) bonds per nm², for the two new faces together.", "The slab's two sides differ, so its energy and stress are their means, and any pair of numbers is in the order of the terminations.", "The slab is bare and stoichiometric. A learned potential (PET-OMat) chose its cut.", "The values leave out spin–orbit coupling.", "The remaining notes are on the crystal's structure and ground state.", "Without spin–orbit coupling, a narrow gap in r²SCAN+rVV10 of a compound of Sb, Te, Hg or Tl can be too wide as well as too narrow."], "caution": "Some of these results are doubtful; see the notes after them.", "structure": {"cell": {"a": 4.279, "c": 6.94}, "sites": [["Mg", "1a", 0, 0, 0], ["Hg", "1b", "1/3", "2/3", 0.4892], ["Se", "1a", 0, 0, 0.6283], ["Se", "1b", "1/3", "2/3", 0.106]], "relaxed_in": "r²SCAN+rVV10", "starting_structure": "a calculated one from the Open Quantum Materials Database", "slab": {"atoms": 56, "thickness_A": 22.9, "surface_cell": {"a": 8.15, "b": 8.56, "gamma": 105.2}}}, "values": {"mean_surface_energy_J_per_m2": null, "ionisation_energy_eV": null, "electron_affinity_eV": null}, "ground_state": {"method": "r²SCAN+rVV10", "program": "dft", "energy_above_hull_meV_per_atom": 38, "magnetic_order": "none"}, "notes_on_the_results": {"notes": ["As cut, the slab seems to have an electric field inside, from a polar cut or from charge that passes between its sides, and it wasn't relaxed. Another termination of this face needn't have one. Such a field tilts a slab's levels, and makes its energy depend on its thickness. So its figures are unreliable, and none is given as a value."], "on_the_method": {"known_error": "None applies, since it gives no value."}}, "run_times": {"this_property": ["The learned potential PET-OMat, first guess at the structure, which DFT may not use (4 atoms): 9 s on 4 vCPUs (Intel Xeon).", "The learned potential PET-OMat, screening and relaxations of candidate slabs, 4 runs (at most 128 atoms): from 38 s (1 face) to 1.9 min (12 faces) on 16 vCPUs, summing to 4.5 min.", "r²SCAN+rVV10 single point, 16 runs: from 16 s (16 atoms, 35 k-points, cell with vacuum) to 5.8 min (56 atoms, 49 k-points, cell with vacuum) on 16 vCPUs (AMD EPYC), summing to 26 min.", "r²SCAN+rVV10 single point, 7 runs: from 13 s (4 atoms, 320 k-points) to 1.7 min (4 atoms, 1,820 k-points) on 4 vCPUs (AMD EPYC), summing to 4.2 min.", "r²SCAN+rVV10 relaxation in a fixed cell, 4 runs (cell with vacuum): from 24 s (16 atoms, 24 k-points, 6 steps) to 58 s (40 atoms, 12 k-points, 5 steps) on 16 vCPUs (AMD EPYC), summing to 2.7 min.", "r²SCAN+rVV10 single point with band energies, 2 runs (cell with vacuum): 44 s (24 atoms, 35 k-points, bands at 26 k-points) and 81 s (40 atoms, 20 k-points, bands at 20 k-points) on 16 vCPUs (AMD EPYC).", "r²SCAN+rVV10 single point with band energies, 2 runs (4 atoms, bands at 1 k-point): 9 s (196 k-points) and 9 s (240 k-points) on 4 vCPUs (AMD EPYC).", "HSE06 single point (4 atoms, 196 k-points): 11 s on 16 vCPUs (AMD EPYC).", "HSE06 single point, 2 runs (cell with vacuum): 48 s (16 atoms, 12 k-points) and 2.1 min (28 atoms, 9 k-points) on 16 vCPUs (AMD EPYC).", "Together these used 11 vCPU-hours.", "These runs were for 6 cuts of its faces together."]}}